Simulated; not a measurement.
{"formula": "Cs2MoF7", "space_group": "C2/c", "property": "magnetic ground state among collinear orders", "method": {"name": "r²SCAN+U (U = 2.7 eV on Mo)", "program": "dft", "known_error": "On oxides and halides with a U in our tests, it told rightly whether a magnet has a net moment or is an antiferromagnet in 158 of 184, missed measured ordered moments by 0.3 μB on average, and gave an order to 10 of 11 that really have none. Its competing phases and elements may have used any of our builds. Put on one zero, their energies agreed within 0.13 meV per atom in nine of ten, but about one magnetic run in fifty ended in another state."}, "notes": ["The moments are spins alone, and a site's is that within a sphere whose radius is about 0.4 of its atom's shortest bond. That holds only a third to three quarters of a 4d or 5d ion's spin.", "This is the lowest state found from 15 collinear starts.", "The gap in r²SCAN+U may be too narrow, but a U on Mo or W can also open a gap in a crystal that is really a metal.", "A U can give moments to a compound with one d electron that really has none, as it does the metal SrVO₃, and VO₂, whose ions really pair."], "caution": "Some of these results are doubtful; see the notes after them.", "structure": {"cell": {"a": 15.056, "b": 6.626, "c": 10.911, "beta": 136.91}, "sites": [["Cs", "8f", 0.1633, 0.199, 0.247], ["Mo", "4e", 0, 0.7201, 0.25], ["F", "4e", 0, 0.4192, 0.25], ["F", "8f", 0.0835, 0.0379, 0.9074], ["F", "8f", 0.0869, 0.2872, 0.68], ["F", "8f", 0.1586, 0.3663, 0.9842]], "relaxed_in": "r²SCAN+U (U = 2.7 eV on Mo)", "starting_structure": "a calculated one from the Alexandria database"}, "values": {"magnetic_order": "ferromagnetic", "kind_of_order_is_decided_in_this_method": false, "net_moment_μB_per_formula_unit": 1.0, "magnetisation_T": 0.063, "site_moments_μB": {"Mo": 0.56}}, "ground_state": {"method": "r²SCAN+U", "program": "dft", "energy_above_hull_meV_per_atom": 0}, "notes_on_the_results": {"notes": ["The lowest orders that were compared lie within 1 meV per magnetic atom of each other, so in this method the crystal would order only below about 10 K, if at all, unless other pairs of spins couple more strongly.", "The magnetic order is undecided, since the lowest states are too close to rank with confidence. One of them has opposed spins and no net moment, and the values are for another.", "The electrons with a U may settle in several states, and this is the lowest that a search found in this cell."]}}